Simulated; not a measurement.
{"formula": "CaGa2Se4", "space_group": "I422", "property": "point defect", "of": {"defect": "Ga on Se's site"}, "method": {"name": "DD-RSH-CAM supercell at one k-point, with the atoms held where r²SCAN+rVV10 left them after a search in PBEsol, and corrected for its size", "program": "VASP 6.6.1, with our DFT code for the band gap and the permittivities, and pydefect 0.10.1 for the correction"}, "notes": ["Charges from +3 to −3 were calculated, in a supercell of 56 atoms whose images lie 12.3 Å apart. There, at one mean-value k-point, away from Γ, VASP relaxed 24 defect structures with PBEsol, and then, with r²SCAN+rVV10, the best at each charge that the defect held. A relaxation stops, often at its first step in the second functional, once it is predicted to gain under 4 meV more in the first or 8 meV in the second, and that gain is counted. One that runs out of steps may have up to 50 meV left. The size correction (after Kumagai and Oba) uses a static permittivity of 11.6 to 18.2 by axis.", "The remaining notes are on the crystal's structure and ground state.", "The gap in r²SCAN+rVV10 is typically 20 to 30% too narrow, by our tests."], "caution": "Some of these results are doubtful; see the notes after them.", "structure": {"cell": {"a": 7.487, "c": 6.196}, "sites": [["Ca", "2a", 0, 0, 0], ["Ga", "4c", 0, 0.5, 0], ["Se", "8j", 0.1749, 0.6749, 0.25]], "relaxed_in": "r²SCAN+rVV10", "starting_structure": "a calculated one from the Alexandria database"}, "values": {"host_band_gap_eV": 3.12, "stable_charges": [3, 2, 1, 0, -1], "further_charges_may_be_stable": true, "transition_levels": [{"charges": "+3/+2", "above_valence_band_eV": 1.08, "below_conduction_band_eV": 2.04}, {"charges": "+2/+1", "above_valence_band_eV": 1.08, "below_conduction_band_eV": 2.04}, {"charges": "+1/0", "above_valence_band_eV": 2.09, "below_conduction_band_eV": 1.02}, {"charges": "0/-1", "above_valence_band_eV": 2.13, "below_conduction_band_eV": 0.99}]}, "ground_state": {"method": "r²SCAN+rVV10", "program": "our DFT code", "energy_above_hull_meV_per_atom": 34, "magnetic_order": "none"}, "notes_on_the_results": {"notes": ["VASP then ran DD-RSH-CAM on seven of the defect's structures and on the perfect cell, with the atoms held. Those are the states that were stable in r²SCAN or might become so, and the hybrid hasn't tested any other charge. The valence-band top is the perfect cell's highest level, moved by r²SCAN's step from its k-point to the true top, and the gap of 3.1 eV is DD-RSH-CAM's by our DFT code. DD-RSH-CAM's share of exact exchange falls from 100% at short range to 16% at long range, which is the inverse of the crystal's electronic permittivity, and is half way between at 0.4 Å.", "As the Fermi level rises through the gap, the defect's charge goes from +3 to +2, then +1, then 0, then −1. (+3/+2) lies 1.08 eV above the valence-band top and 2.04 eV below the conduction-band bottom. (+2/+1) lies 1.08 eV above the valence-band top and 2.04 eV below the conduction-band bottom. (+1/0) lies 2.09 eV above the valence-band top and 1.02 eV below the conduction-band bottom. (0/−1) lies 2.13 eV above the valence-band top and 0.99 eV below the conduction-band bottom.", "Counting from the valence-band top, the study from r²SCAN+rVV10's energies, in HSE06's gap of 2.6 eV, has (+3/+2) at 0.65 eV; (+2/+1) at 0.73 eV; (+1/0) at 1.58 eV; (0/−1) at 1.75 eV. That puts (+3/+2) 1.97 eV, (+2/+1) 1.90 eV, (+1/0) 1.05 eV and (0/−1) 0.88 eV below HSE06's conduction-band bottom.", "At a charge of −1, it has 2 Ga at 2.55 Å and 2 Ca at 3.19 to 3.25 Å, where Se had 2 Ga at 2.41 Å and 2 Ca at 3.17 Å, and lies 0.4 Å off the site. At a charge of 0, with one unpaired electron and 56% of the atoms' spin on one Ga and one Se, it has 2 Ga at 2.53 Å and 2 Ca at 3.27 to 3.37 Å, where Se had 2 Ga at 2.41 Å and 2 Ca at 3.17 Å, and lies 0.3 Å off the site. At a charge of +1, it has 4 Ga at 2.52 to 3.20 Å, 2 Se at 2.72 Å and 2 Ca at 3.45 Å, where Se had 2 Ga at 2.41 Å and 2 Ca at 3.17 Å, and lies 0.4 Å off the site, and 2 Se atoms have moved 0.9 Å towards the defect's site. At a charge of +2, with one unpaired electron and 56% of the atoms' spin on two Ga, it has 3 Se at 2.67 to 2.97 Å, 1 Ga at 2.87 Å and 1 Ca at 3.36 Å, where Se had 2 Ga at 2.41 Å and 2 Ca at 3.17 Å (of which 1 Ca is now 4.23 Å away and 1 Ga is now 3.52 Å away), and lies 1.6 Å off the site, and one Ga atom has moved 1.4 Å away from the defect's site. At a charge of +3, it has 3 Se at 2.54 to 2.90 Å and 1 Ga at 2.81 Å, where Se had 2 Ga at 2.41 Å and 2 Ca at 3.17 Å (of which 2 Ca are now 3.70 to 4.03 Å away and 1 Ga is now 3.25 Å away), and lies 1.4 Å off the site, and one Ga atom has moved 1.5 Å away from the defect's site.", "No charge more positive than +3 was calculated, though it may reach one, so a level may be missing. Only the nearest neighbours are listed, so longer bonds may be left out.", "The charges +2 and 0 are stable by 0.02 eV at most, which is within this method's error, so they may not all be stable.", "The remaining notes are on the crystal's structure and ground state.", "The crystal lies 34 meV per atom above another structure of this formula, a measured one (COD 1537523) in space group Fddd."], "on_the_method": {"known_error": "This sort of defect wasn't checked systematically, but donors' levels deeper than 0.1 eV were 0.4 eV from measured ones on average, and anion vacancies' 0.2 eV."}}, "run_times": {"this_property": ["Our DFT code, r²SCAN DFPT permittivity and Born charges with their ground state (7 atoms, 5×5×5 k-mesh, further k-points of its own for the field's response): 17 s on 16 vCPUs (Intel Xeon).", "Our DFT code, RPA@r²SCAN dielectric matrix at one q-point with its ground state (7 atoms, 4 k-points, 724 empty bands, 150 eV screening cutoff): 21 s on 16 vCPUs (Intel Xeon).", "Our DFT code, DD-RSH-CAM single point (7 atoms, 45 k-points): 21 s on 16 vCPUs (Intel Xeon).", "Our DFT code, DD-RSH-CAM's screened stand-in single point with band energies (7 atoms, 45 k-points, bands at 6 k-points): 63 s on 16 vCPUs (Intel Xeon).", "Our DFT code, r²SCAN single point, 2 runs (7 atoms): 6 s (45 k-points) and 11 s (6×6×6 k-mesh) on 4 vCPUs (AMD EPYC).", "Our DFT code, r²SCAN single point with band energies, 4 runs (7 atoms): from 4 s (5×5×5 k-mesh, bands at 4 k-points) to 14 s (45 k-points, bands at 61 k-points) on 4 vCPUs (AMD EPYC), summing to 35 s.", "Our DFT code, HSE06 single point with band energies (7 atoms, 45 k-points, bands at 6 k-points): 69 s on 16 vCPUs (Intel Xeon).", "Our DFT code, r²SCAN DFPT Γ-point phonons, permittivity and Born charges with their ground state (7 atoms, 5×5×5 k-mesh, further k-points of its own for the field's response): 53 s on 16 vCPUs (Intel Xeon).", "pydefect, finite-size charge corrections, 33 runs: 2 to 4 s each on 4 vCPUs, summing to 84 s.", "Its runs, timed or not, include those on the perfect crystal, and the semilocal search for the defect's structures."]}}